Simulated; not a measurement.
{"formula": "MgCdO2", "space_group": "R3m", "property": "point defect", "of": {"defect": "F on O's site", "site": ["O", "3a", 0, 0, 0.8858]}, "method": {"name": "r²SCAN supercell at one k-point, searched from several starting structures in PBEsol, corrected for its size, and set against HSE06's band edges", "program": "VASP 6.6.1, with our DFT code for the band edges and the permittivity, and pydefect 0.10.1 for the correction"}, "notes": ["Charges from +1 to −1 were calculated, in a supercell of 64 atoms whose images lie 9.6 Å apart. There, at one mean-value k-point, away from Γ, VASP relaxed eleven defect structures with PBEsol, and then, with r²SCAN, the best at each charge that the defect held. A relaxation stops, often at its first step in the second functional, once it is predicted to gain under 4 meV more in the first or 8 meV in the second, and that gain is counted. One that runs out of steps may have up to 50 meV left. The size correction (after Kumagai and Oba) uses a static permittivity of 7.1 to 8.0 by axis. Of two sites it is on the one that is lowest at a charge of +1, by 0.38 eV in PBEsol. Its other charges were started only there, and on another site its levels may differ.", "Only the nearest neighbours are listed, so longer bonds may be left out.", "The remaining notes are on the crystal's structure and ground state.", "The gap of an oxide of Zn, Cd, In or tetravalent Sn in r²SCAN is often half the real one."], "caution": "Some of these results are doubtful; see the notes after them.", "values": {"host_band_gap_eV": 2.17, "stable_charges": [1, 0], "transition_levels": [{"charges": "+1/0", "above_valence_band_eV": 2.12, "below_conduction_band_eV": 0.06, "kind": "shallow donor"}], "formation_energy_with_fermi_level_at_valence_band_top_eV": {"+1": -1.76, "0": 0.36}, "formation_energy_with_fermi_level_in_mid_gap_eV": -0.67, "growth_for_these_energies": {"favours_the_defect": "most", "chemical_potentials_from_elements_at_0_K_eV": {"F": -4.04, "O": -2.51}, "in_equilibrium_with": ["the phases into which the crystal would decompose, in its place", "elemental Cd", "solid CdO from the Materials Project", "solid MgO from the Materials Project", "solid MgF₂ from the Materials Project"]}}, "structure": {"cell": {"a": 3.37, "c": 17.02}, "sites": [["Mg", "3a", 0, 0, 0], ["Cd", "3a", 0, 0, 0.4965], ["O", "3a", 0, 0, 0.3676], ["O", "3a", 0, 0, 0.8858]], "relaxed_in": "r²SCAN", "starting_structure": "a calculated one from the Alexandria database"}, "ground_state": {"method": "r²SCAN", "program": "our DFT code", "energy_above_hull_meV_per_atom": 153, "magnetic_order": "none"}, "notes_on_the_results": {"notes": ["Aligned by the mean electrostatic potential, HSE06's valence-band top lies 0.71 eV below r²SCAN's, and its conduction-band bottom 0.26 eV above r²SCAN's, whose gap is 1.20 eV with the supercell's settings. Unless it is said below, a deep level stays put while those edges move, so its depth changes by that edge's shift.", "The level (+1/0) is shallow: no deeper state of its electron was found by a search that began in PBEsol, and a hydrogen-like model with a calculated band mass of 0.26 free-electron masses binds it by roughly 0.059 eV.", "At a charge of +1, it has 1 Mg at 1.96 Å and 3 Cd at 2.36 Å, where O had 1 Mg at 1.94 Å and 3 Cd at 2.17 Å.", "These energies put the crystal 153 meV per atom above its competing phases of other formulas, so it is taken as level with them, which narrows the chemical potentials' range or fixes them.", "At a charge of −1 the extra electrons spread widely from each of the search's usual starting structures that settled in PBEsol, whose conduction band lies too low. So four distorted starting structures were relaxed again at a k-point where that band lies 1.06 eV higher. None gave a settled structure with those electrons localised in the gap. A DX centre isn't ruled out.", "F₂ and O₂ are taken as no richer than at 1000 K and 1 bar, and all else is at 0 K. With the Fermi level less than 1.76 eV above the valence-band top its energy is below zero, so it would form until it had pushed the Fermi level back. No growth is in equilibrium with so unstable a crystal. Its own atoms' chemical potentials are on average 0.15 eV higher than those that are used, and one element's may be many times that, which would shift the formation energies, but not the levels.", "The remaining notes are on the crystal's structure and ground state.", "Another structure of this formula, one from OQMD in space group R-3m, lies 95 meV per atom below the crystal."], "on_the_method": {"known_error": "Twenty donors' levels were 0.15 eV from measured ones on average, but the seven deeper than 0.1 eV were 0.4 off and the worst 1.4; formation energies were 0.5 eV off for Schottky and Frenkel pairs, nearly all in halides, and a like calculation of neutral oxygen vacancies was 0.8 eV off."}}, "run_times": {"this_property": ["Our DFT code, r²SCAN single point (4 atoms, 196 k-points): 5 s on 4 vCPUs (Intel Xeon).", "Our DFT code, HSE06 single point (4 atoms, 256 k-points): 11 s on 16 vCPUs (Intel Xeon).", "Our DFT code, r²SCAN single point with band energies (4 atoms, 432 k-points, bands at 4 k-points): 5 s on 4 vCPUs (Intel Xeon).", "Our DFT code, r²SCAN DFPT Γ-point phonons, permittivity and Born charges with their ground state (4 atoms, 500 k-points, further k-points of its own for the field's response): 18 s on 16 vCPUs (Intel Xeon).", "pydefect, finite-size charge corrections, 10 runs: 2 to 4 s each on 4 vCPUs, summing to 32 s.", "Its runs, timed or not, include those on the perfect crystal, and any on an element, but not those behind its hull of competing phases."]}}